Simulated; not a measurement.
{"formula": "CrN6H18I7", "space_group": "C2/m", "property": "relaxed structure and formation energy", "method": {"name": "r²SCAN+U+rVV10 (U = 1 eV on Cr)", "program": "dft", "known_error": "On molecular and organic crystals with hydrogen in our tests, none with a Hubbard U, it put 14 formation energies 0.1 eV per atom below their measured enthalpies, and made volumes 5% too small, on average. Its competing phases and elements may have used any of our builds. Put on one zero, their energies agreed within 0.13 meV per atom in nine of ten, but about one magnetic run in fifty ended in another state."}, "notes": ["The values with spin–orbit coupling rest on a further run, with no atom moved and the spins started along c. All the others leave it out.", "The hull is built from a list of measured and predicted phases of these elements, in the same method. Most of those were relaxed by a learned potential and then loosely by DFT, which in a few left the potential's cell as it was.", "The energies of the metals with a U, and of O₂, F₂ and Cl₂, each have a shift that is fitted to measured formation enthalpies.", "The formation energy leaves out zero-point energy, which matters with so much hydrogen, and in our tests those of compounds rich in N–H bonds lay 0.06 to 0.19 eV per atom below their measured enthalpies.", "A label such as N1 counts that element's sites, in the structure's order.", "Our list of phases has no other structure of this formula, so none was compared.", "In our tests on oxides, the gap in r²SCAN with a U missed measured ones by 0.5 eV on average, and was about as often too wide as too narrow.", "With spin–orbit coupling a gap in r²SCAN+U+rVV10 is usually too narrow, so it needn't be nearer the real one than the gap without.", "r²SCAN+U+rVV10 can choose the wrong magnetic order, or give one to a crystal that really has none."], "caution": "Some of these results are doubtful; see the notes after them.", "values": {"formation_energy_eV_per_atom": -0.473, "energy_above_hull_meV_per_atom": 18, "band_gap_eV": 1.73, "gap_is_direct": true, "least_direct_gap_eV": 1.73, "density_g_per_cm3": 3.48, "volume_Å3_per_atom": 15.52, "magnetic_order": "ferromagnetic", "kind_of_order_is_decided_in_this_method": false, "net_moment_μB_per_formula_unit": 3.0, "formation_energy_with_spin_orbit_eV_per_atom": -0.47, "band_gap_with_spin_orbit_eV": 1.56, "dimensions_of_bonding": 0, "is_polar": false, "nearest_neighbours_Å": {"N–H": 1.02, "Cr–N": 2.07, "H–I": 2.55, "I–I": 2.84}, "neighbours": {"Cr": "6 N (2 at 2.07 and 4 at 2.09 Å) [CrN₆ octahedron]", "N1 and N2": "3 H at 1.02 to 1.03 Å and 1 Cr at 2.07 to 2.09 Å", "H1": "1 N at 1.03 Å, facing 1 I at 2.55 Å (N–H···I 174°)", "H2 and H3": "1 N at 1.02 to 1.03 Å, facing 1 I at 2.76 to 2.81 Å (N–H···I 149 to 157°)", "H4 and H5": "1 N at 1.02 Å, facing 1 I at 3.10 to 3.11 Å (N–H···I 137 to 160°)", "I1": "2 I at 2.94 Å (180° apart)", "I2": "2 I at 2.84 and 3.35 Å (173° apart)", "I3": "1 H at 2.55 Å (bonded to another atom) and 1 I at 2.94 Å", "I4": "4 H (2 at 2.76 and 2 at 2.81 Å) (bonded to other atoms) and 1 I at 3.35 Å"}, "lowest_mixture_of_other_formulas": [{"formula": "NH4I", "space_group": "P4/nmm", "share_of_atoms": 0.75, "formation_energy_eV_per_atom": -0.499, "structure_is_from": "the Materials Project"}, {"formula": "Cr(NH3)3I3", "space_group": "P-1", "share_of_atoms": 0.111, "formation_energy_eV_per_atom": -0.552, "structure_is_by_analogy": true}, {"formula": "CrI3", "space_group": "P3_112", "share_of_atoms": 0.097, "formation_energy_eV_per_atom": -0.566, "structure_is_from": "the Materials Project"}, {"formula": "N2", "share_of_atoms": 0.042}], "energy_above_that_mixture_meV_per_atom": 18}, "structure": {"cell": {"a": 15.929, "b": 7.78, "c": 9.446, "beta": 121.93}, "sites": [["Cr", "2a", 0, 0, 0], ["N", "4i", 0.1422, 0, 0.0443], ["N", "8j", 0.0437, 0.1923, 0.1803], ["H", "4i", 0.1948, 0, 0.1699], ["H", "8j", 0.014, 0.2682, 0.839], ["H", "8j", 0.0929, 0.2761, 0.1783], ["H", "8j", 0.0774, 0.1511, 0.301], ["H", "8j", 0.1585, 0.1044, -0.0024], ["I", "2d", 0, 0.5, 0.5], ["I", "4i", 0.1021, 0, 0.6262], ["I", "4i", 0.3116, 0, 0.4864], ["I", "4i", 0.3339, 0, 0.9575]], "relaxed_in": "r²SCAN+U+rVV10 (U = 1 eV on Cr)", "before_relaxation": {"source": "a calculated one from the Materials Project", "space_group": "C2/m", "cell": {"a": 15.943, "b": 8.099, "c": 10.041, "beta": 122.91}, "sites": [["Cr", "2a", 0, 0, 0], ["N", "4i", 0.1468, 0, 0.0535], ["N", "8j", 0.0415, 0.1835, 0.1727], ["H", "4i", 0.1988, 0, 0.1744], ["H", "8j", 0.0187, 0.2374, 0.8322], ["H", "8j", 0.0795, 0.2796, 0.1608], ["H", "8j", 0.0878, 0.1414, 0.2871], ["H", "8j", 0.1636, 0.101, 0.0095], ["I", "2d", 0, 0.5, 0.5], ["I", "4i", 0.1026, 0, 0.6292], ["I", "4i", 0.3128, 0, 0.4911], ["I", "4i", 0.3365, 0, 0.954]]}}, "notes_on_the_results": {"notes": ["DFT reaches this structure both by itself and after a learned potential has taken the relaxation's first steps. No distortion of lower symmetry was looked for, except any that an order of spins or orbitals brings, so the crystal may be unstable against one.", "The strongest bonds, judged by their lengths, form separate CrN₆H₁₈, I₃ and I₂ groups and single I atoms, and the shortest contact between those is H–I at 2.55 Å. Between atoms other than H it is I–I at 3.35 Å.", "The formation energy is relative to Cr's fitted energy, N₂ molecules, H₂ molecules and solid I₂.", "The relaxed crystal is itself among the listed phases, one from the Materials Project, and the Materials Project or the COD lists a sample in its space group.", "The magnetic order is undecided, since the lowest states are too close to rank with confidence. The spins lie 7.8 Å or more apart and hardly couple, so they would be paramagnetic at all but the lowest temperatures.", "Occupations of the d shells' natural orbitals, out of 1 for each spin, with U = 1 eV on Cr: Cr, majority 0.98 × 3, 0.36 × 2 and minority 0.28, 0.27, 0.03 × 2, 0.02.", "The band gap is direct, at a point near k = (0, 0, 0.33). Both edges of the gap belong to the minority spin. The valence bands are as high at Γ, to within 0.01 eV. Here k is in the reciprocal axes of the conventional cell."]}, "run_times": {"relaxation_and_ground_state": ["The learned potential PET-OMat, first guess at the structure, which DFT may not use (32 atoms): 20 s on 4 vCPUs (AMD EPYC).", "r²SCAN+U+rVV10 single point, 9 runs (spin-polarised): from 7 s (32 atoms, 18 k-points, light settings) to 16 s (64 atoms, 8 k-points, light settings) on 16 vCPUs (AMD EPYC), summing to 1.7 min.", "r²SCAN+U+rVV10 single point (32 atoms, 16 k-points, light settings): 18 s on 4 vCPUs (AMD EPYC).", "r²SCAN+U+rVV10 relaxation, 6 runs (spin-polarised): from 12 s (32 atoms, 24 k-points, 2 steps) to 88 s (64 atoms, 54 k-points, 2 steps) on 16 vCPUs (AMD EPYC), summing to 3.9 min.", "r²SCAN+U+rVV10 single point with band energies, 4 runs (32 atoms, spin-polarised): from 12 s (16 k-points, bands at 14 k-points) to 42 s (108 k-points, bands at 67 k-points) on 16 vCPUs (AMD EPYC), summing to 2.0 min.", "r²SCAN+U+rVV10+SOC single point with band energies, 2 runs (32 atoms, 16 k-points): 35 s (bands at 14 k-points) and 43 s (with a search for the band edges over many further k-points) on 16 vCPUs (AMD EPYC).", "Together these used 2.4 vCPU-hours."]}}